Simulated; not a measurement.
{"formula": "Rb2ZnSnBr6", "space_group": "R-3", "property": "relaxed structure and formation energy", "method": {"name": "r²SCAN+rVV10", "program": "dft"}, "notes": ["The values with spin–orbit coupling rest on a further run, with no atom moved. All the others leave it out.", "The hull is built from a list of measured and predicted phases of these elements, in the same method. Most of those were relaxed by a learned potential and then loosely by DFT, which in a few left the potential's cell as it was.", "The formation energy is relative to bcc Rb, hcp Zn, grey Sn and solid Br₂.", "Our list of phases has no other structure of this formula, so none was compared.", "The gap of a halide in r²SCAN+rVV10 is typically 25 to 35% too narrow, by our tests."], "structure": {"cell": {"a": 7.789, "c": 18.449}, "sites": [["Rb", "6c", 0, 0, 0.248], ["Zn", "3a", 0, 0, 0], ["Sn", "3b", 0, 0, 0.5], ["Br", "18f", 0.0216, 0.4532, 0.747]], "relaxed_in": "r²SCAN+rVV10", "before_relaxation": {"source": "a calculated one from the Alexandria database", "space_group": "R3", "cell": {"a": 7.997, "c": 23.911}, "sites": [["Rb", "3a", 0, 0, 0], ["Rb", "3a", 0, 0, 0.4905], ["Zn", "3a", 0, 0, 0.23], ["Sn", "3a", 0, 0, 0.7828], ["Br", "9b", 0.0694, 0.3499, 0.8924], ["Br", "9b", 0.0746, 0.7253, 0.3909]]}}, "values": {"formation_energy_eV_per_atom": -1.333, "energy_above_hull_meV_per_atom": 61, "cohesive_energy_eV_per_atom": 2.9, "band_gap_eV": 1.67, "gap_is_direct": false, "least_direct_gap_eV": 2.36, "density_g_per_cm3": 4.29, "volume_Å3_per_atom": 32.31, "magnetic_order": "none", "formation_energy_with_spin_orbit_eV_per_atom": -1.328, "band_gap_with_spin_orbit_eV": 1.64, "least_direct_gap_with_spin_orbit_eV": 2.32, "dimensions_of_bonding": 3, "is_polar": false, "nearest_neighbours_Å": {"Zn–Br": 2.61, "Sn–Br": 2.91, "Rb–Br": 3.45}, "neighbours": {"Rb": "9 Br (3 at 3.45, 3 at 3.77 and 3 at 3.91 Å) [3 more Br at 4.35 Å]", "Zn": "6 Br at 2.61 Å [ZnBr₆ octahedron]", "Sn": "6 Br at 2.91 Å [SnBr₆ octahedron]", "Br": "1 Zn at 2.61 Å, 1 Sn at 2.91 Å (Zn–Br–Sn 161°) and 3 Rb (1 at 3.45, 1 at 3.77 and 1 at 3.91 Å)"}, "lowest_mixture_of_other_formulas": [{"formula": "Rb2ZnBr4", "space_group": "P2_1/m", "share_of_atoms": 0.525, "formation_energy_eV_per_atom": -1.627, "structure_is_by_analogy": true}, {"formula": "RbSn2Br5", "space_group": "I4/mcm", "share_of_atoms": 0.4, "formation_energy_eV_per_atom": -1.161, "structure_is_from": "the Materials Project"}, {"formula": "ZnBr2", "space_group": "I4_1/acd", "share_of_atoms": 0.075, "formation_energy_eV_per_atom": -1.011, "structure_is_from": "the Materials Project"}], "energy_above_that_mixture_meV_per_atom": 61}, "notes_on_the_results": {"notes": ["DFT reaches this structure both by itself and after a learned potential has taken the relaxation's first steps. No distortion of lower symmetry was looked for, except any that an order of spins or orbitals brings, so the crystal may be unstable against one.", "The crystal's relaxation began in space group R3 with 10 atoms in the primitive cell, and ended within 0.03 Å of the higher symmetry of space group R-3.", "Through its 6 Br, Zn shares corners with 6 Sn. Through its 6 Br, Sn shares corners with 6 Zn. That count leaves out Rb.", "No moments survive from a start with parallel spins.", "The band gap is indirect, from the zone-boundary point k = (0, 0.5, 1) to the zone-boundary point k = (0.5, 0, 0.5). The least direct gap lies at the zone-boundary point k = (0.5, 0, 0.5). Here k is in the reciprocal axes of the conventional cell."], "on_the_method": {"known_error": "On compounds with a large volume per atom in our tests, it missed measured formation enthalpies by 0.06 eV per atom and volumes by 1.7% on average. Its competing phases and elements may have used any of our builds. Put on one zero, their energies agreed within 0.13 meV per atom in nine of ten, but about one magnetic run in fifty ended in another state."}}, "run_times": {"relaxation_and_ground_state": ["The learned potential PET-MAD, first guess at the structure, which DFT may not use (10 atoms): 10 s on 4 vCPUs (AMD EPYC).", "r²SCAN+rVV10 single point, 4 runs (10 atoms): from 14 s (3×3×3 k-mesh) to 26 s (25 k-points, spin-polarised) on 4 vCPUs (Intel Xeon), summing to 85 s.", "r²SCAN+rVV10 relaxation, 4 runs (10 atoms): from 13 s (3×3×3 k-mesh, 2 steps) to 54 s (25 k-points, 14 steps) on 4 vCPUs (Intel Xeon), summing to 2.2 min.", "r²SCAN+rVV10 single point with band energies, 2 runs (10 atoms, 3×3×3 k-mesh): 7 s (bands at 48 k-points) and 7 s (bands at 45 k-points) on 16 vCPUs (Intel Xeon).", "r²SCAN+rVV10+SOC single point with band energies (10 atoms, 3×3×3 k-mesh, bands at 9 k-points): 15 s on 16 vCPUs (Intel Xeon).", "Together these used 23 vCPU-minutes."]}}